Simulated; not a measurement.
{"formula": "BaZnOSe", "space_group": "P3m1", "property": "lattice thermal conductivity", "of": {"temperature_K": 300}, "method": {"name": "the phonons' Boltzmann equation with three-phonon, four-phonon and isotope scattering, and wave-like tunnelling between branches, on forces from r²SCAN", "program": "The DFT code, phono3py 4.13 and FourPhonon 1.3, with our own scripts for the force constants", "known_error": "In our test of r²SCAN near 300 K on 44 crystals that are bonded in three dimensions, it lay typically 13% above single crystals' measured values and 50% above polycrystals', and one in ten was off by a factor of 2."}, "notes": ["The crystal is taken as perfectly ordered, and any mixing of its elements on one kind of site, as in a solid solution, would usually lower the conductivity, and greatly if their masses differ widely.", "The conductivity is a mean over directions, for the perfect lattice as it is at 0 K, whether or not that survives to this temperature.", "The force constants were fitted to the forces in 150 randomly displaced supercells, with Born charges found by perturbation theory with r²SCAN.", "The strongest bonds set the cubic forces' share, which says little of a loosely held atom.", "The carriers' medians are weighted by the heat that each mode carries, and that of the free path needn't be the product of the other two. These medians follow whichever modes still carry the heat, so more scattering can raise them.", "Branches are counted from the lowest at each wavevector.", "The phonons' mesh has 3,757 wavevectors, and a listed mode's share of the heat is that of all its equivalent wavevectors together. The modes nearest Γ also stand for the longer waves that the mesh misses, so their shares, and those of the lowest frequencies, depend on the mesh.", "Tunnelling between branches is in the conductivity, and is left out of the shares of the heat and of the medians.", "Wavevectors q are in the reciprocal axes of the conventional cell.", "The remaining notes are on the crystal's structure and ground state.", "The gap of an oxide of Zn, Cd, In or tetravalent Sn in r²SCAN is often half the real one."], "caution": "The crystal's structure or ground state is in some doubt; see the notes after the results.", "structure": {"cell": {"a": 4.149, "c": 6.158}, "sites": [["Ba", "1a", 0, 0, 0], ["Zn", "1b", "1/3", "2/3", 0.442], ["O", "1b", "1/3", "2/3", 0.1351], ["Se", "1c", "2/3", "1/3", 0.5842]], "relaxed_in": "r²SCAN", "starting_structure": "a calculated one from the Alexandria database"}, "values": {"conductivity_W_per_m_K": 3.3, "conductivity_by_axis_W_per_m_K": {"a": 3.5, "b": 3.5, "c": 2.8}, "isotopically_pure_conductivity_W_per_m_K": 3.3, "conductivity_in_100_nm_grains_W_per_m_K": 2.5, "conductivity_by_axis_within_one_100_nm_grain_W_per_m_K": {"a": 2.9, "b": 2.9, "c": 1.7}, "frequency_below_which_heat_is_carried_in_100_nm_grains_cm-1": {"50%": 58, "90%": 140}, "percent_of_heat_by_the_lowest_three_branches_in_100_nm_grains": 68, "lattice_thermal_diffusivity_mm2_per_s": 2.0, "isochoric_heat_capacity_MJ_per_m3_K": 1.66, "heat_carriers": {"median_free_path_nm": 15, "median_speed_km_per_s": 2.0, "median_lifetime_ps": 6.8, "percent_of_heat_capacity_that_carries_half_the_heat": 2.8}, "frequency_below_which_heat_is_carried_cm-1": {"50%": 47, "90%": 128}, "percent_of_heat_by_frequency_cm-1": {"0 to 50": 53, "50 to 100": 31, "100 to 150": 9, "150 to 200": 1, "200 to 250": 0, "250 to 300": 0, "300 to 350": 2, "over 350": 3}, "percent_of_heat_by_branch": {"1": 25, "2": 29, "3": 21, "4": 5, "5": 6, "6": 6, "7 to 12": 7}, "modes_that_carry_the_most_heat": [{"branch": 2, "at": "q = (0, 1/17, 1/13)", "equivalent_wavevectors": 6, "frequency_cm-1": 12, "speed_km_per_s": 2.1, "lifetime_ps": 210, "percent_of_heat": 3.4}, {"branch": 3, "at": "q = (0, 0, 1/13)", "equivalent_wavevectors": 2, "frequency_cm-1": 16, "speed_km_per_s": 3.7, "lifetime_ps": 150, "percent_of_heat": 2.4}, {"branch": 2, "at": "q = (1/17, 0, 0)", "equivalent_wavevectors": 6, "frequency_cm-1": 11, "speed_km_per_s": 2.4, "lifetime_ps": 77, "percent_of_heat": 2.0}, {"branch": 3, "at": "q = (1/17, 0, 1/13)", "equivalent_wavevectors": 6, "frequency_cm-1": 26, "speed_km_per_s": 3.7, "lifetime_ps": 34, "percent_of_heat": 1.8}, {"branch": 1, "at": "q = (1/17, 0, 0)", "equivalent_wavevectors": 6, "frequency_cm-1": 11, "speed_km_per_s": 2.3, "lifetime_ps": 68, "percent_of_heat": 1.7}, {"branch": 1, "at": "q = (0, 1/17, 1/13)", "equivalent_wavevectors": 6, "frequency_cm-1": 10, "speed_km_per_s": 1.5, "lifetime_ps": 190, "percent_of_heat": 1.6}, {"branch": 3, "at": "q = (1/17, 0, 0)", "equivalent_wavevectors": 6, "frequency_cm-1": 24, "speed_km_per_s": 4.6, "lifetime_ps": 15, "percent_of_heat": 1.4}, {"branch": 1, "at": "q = (1/17, 0, 2/13)", "equivalent_wavevectors": 6, "frequency_cm-1": 18, "speed_km_per_s": 1.8, "lifetime_ps": 140, "percent_of_heat": 1.3}], "heat_capacity_weighted_anharmonic_linewidth_percent_of_frequency": 2.9, "cubic_forces_at_classical_thermal_displacements_percent_of_harmonic": 23, "four_phonon_percent_of_heat_carrying_phonons_scattering": 9, "tunnelling_percent_of_conductivity": 4}, "ground_state": {"method": "r²SCAN", "program": "dft", "energy_above_hull_meV_per_atom": 63, "magnetic_order": "none"}, "notes_on_the_results": {"notes": ["The conductivity would be 12% higher without four-phonon scattering, and 3% lower in the relaxation-time approximation.", "Our own correction for the longest sound waves, which phono3py's mesh samples poorly, gives 7% of the conductivity.", "The grains' walls are taken to scatter every phonon. The conductivity in grains includes 0.13 W/(m K) of tunnelling, which was calculated again with the walls' scattering added to the modes' widths. The values by axis within one grain include tunnelling.", "Tunnelling isn't calculated again for the mean values without four-phonon scattering and with one isotope of each element, but is held at 0.15 W/(m K).", "By the fitted force constants, the lowest optical mode at Γ is 75 cm⁻¹, moving the atoms mostly perpendicular to c, with 47% of its kinetic energy on Ba, 27% on Se and 24% on Zn; and the lowest mode of the waves that double the cell, at L, is 43 cm⁻¹, moving the atoms mostly along c, with 71% of its kinetic energy on Ba, 14% on Se and 12% on Zn. A mode can be low because its atoms are heavy, so these shares needn't show which atom is held most loosely.", "A separate calculation of its harmonic spectrum, by frozen waves, found no imaginary mode at its own wavevectors.", "The remaining notes are on the crystal's structure and ground state.", "Another structure of this formula, one from OQMD in space group P6_3mc, lies 25 meV per atom below the crystal."]}, "run_times": {"this_property": ["Drawing of randomly displaced supercells: 1 s on 4 vCPUs (AMD EPYC).", "r²SCAN single point, 150 runs: from 7 s (16 atoms, 2×2×2 k-mesh) to 33 s (32 atoms, 2×2×2 k-mesh) on 4 vCPUs (Intel Xeon), summing to 40 min.", "r²SCAN single point, 4 runs (32 atoms, 12 k-points): 7 to 13 s each on 16 vCPUs, summing to 38 s.", "r²SCAN DFPT permittivity and Born charges with their ground state (4 atoms, 240 k-points, further k-points of its own for the field's response): 52 s on 4 vCPUs (Intel Xeon).", "phono3py and FourPhonon, phonon Boltzmann transport with three-phonon scattering and randomly sampled four-phonon processes, after a fit of force constants to given forces (4 atoms, 3,757 three-phonon q-points): 2.5 min on 16 vCPUs (AMD EPYC).", "Together these used 3.6 vCPU-hours."]}}